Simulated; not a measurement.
{"formula": "CrRhO4", "space_group": "Cmmm", "property": "band gap", "method": {"name": "HSE06, without phonons or spin–orbit coupling", "program": "dft", "known_error": "In our tests HSE06 and r²SCAN disagreed on which magnets are half-metals, as on Co₂MnSi and Co₂FeSi, and we have no test of one spin's gap against measurement."}, "notes": ["HSE06 exaggerates a metal's splitting of the spins, and can make a half-metal of one that really has no such gap, or no moments.", "The calculation keeps the crystal's symmetry, so it could miss a gap that needs orbitals or charges to order, or atoms to pair.", "Spin–orbit coupling, which is left out, can open a gap in a partly filled 4d or 5d shell.", "An atomic sphere holds only a third to three quarters of a 4d or 5d ion's spin.", "The remaining notes are on the crystal's structure and ground state.", "r²SCAN+U can choose the wrong magnetic order, or give one to a crystal that really has none."], "caution": "The crystal's structure or ground state is in some doubt; see the notes after the results.", "structure": {"cell": {"a": 6.296, "b": 6.311, "c": 3.011}, "sites": [["Cr", "2a", 0, 0, 0], ["Rh", "2c", 0.5, 0, 0.5], ["O", "4h", 0.1911, 0, 0.5], ["O", "4i", 0, 0.3003, 0]], "relaxed_in": "r²SCAN+U (U = 1 eV on Cr)", "starting_structure": "a calculated one, made by putting other elements into a structure from the Materials Project or the Crystallography Open Database and relaxing it with the learned potential PET-OMat"}, "values": {"band_gap_eV": 0.0, "gap_of_one_spin_eV": 2.53, "sizes_of_the_largest_moments_within_atomic_spheres_μB": {"Cr": 1.95, "Rh": 0.51, "O": 0.2}}, "ground_state": {"method": "r²SCAN+U", "program": "dft", "energy_above_hull_meV_per_atom": 4, "band_gap_eV": 0.0, "magnetic_order": "ferrimagnetic"}, "notes_on_the_results": {"notes": ["It is a half-metal in HSE06: the minority spin has a gap of 2.53 eV, with the Fermi level about 0.5 eV above the gap's lower edge.", "In r²SCAN+U it isn't a half-metal.", "The remaining notes are on the crystal's structure and ground state.", "The crystal comes out as a metal with its U, which suits insulators: a U favours moments, and an order of charges or orbitals that would open a gap can be missed.", "The ground state leaves out spin–orbit coupling, which is strong on Rh, and can change or remove the moments, and with them the order and any gap."]}, "run_times": {"this_property": ["HSE06 single point with band energies, 2 runs (6 atoms, 216 k-points, bands at 7 k-points, spin-polarised): 18 to 28 s each on 16 vCPUs (AMD EPYC).", "PBEsol+U single point, 6 runs (6 atoms, 54 k-points, spin-polarised): 6 to 7 s each on 4 vCPUs (AMD EPYC), summing to 38 s.", "PBEsol+U search for the lowest filling of the orbitals (6 atoms, 54 k-points, spin-polarised, light settings): 6 s on 4 vCPUs (AMD EPYC).", "Together these used 15 vCPU-minutes."]}}